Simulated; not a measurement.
{"formula": "Sr(SCN)2", "space_group": "C2/c", "property": "vacancy", "of": {"defect": "C vacancy", "charge": 0}, "method": {"name": "r²SCAN supercell, relaxed in a fixed cell", "program": "dft", "known_error": "In 25 pure metals the vacancy's energy was 0.3 eV from the measured one on average and up to 1.1 eV off, and five vacancies other than O's in compounds with a gap were 0.2 to 1.1 eV too low; no alloy or metallic compound was checked, and of magnetic compounds only two oxides, whose O vacancies were 0.3 and 0.9 eV too high."}, "notes": ["It is in a supercell of 84 atoms that repeats every 10.0 Å.", "Only the neutral defect was calculated, though in a crystal with a gap a charged one may cost less.", "The remaining notes are on the crystal's structure and ground state.", "The gap in r²SCAN is typically 20 to 30% too narrow, by our tests."], "caution": "Some of these results are doubtful; see the notes after them.", "values": {"formation_energy_with_its_atom_put_in_its_element_eV": 1.92, "the_same_with_no_atom_moved_eV": 6.06, "element_as": "graphite (space group P6_3/mmc)", "change_of_net_moment_muB": 2.0}, "structure": {"cell": {"a": 10.012, "b": 6.613, "c": 8.127, "beta": 90.42}, "sites": [["Sr", "4e", 0, 0.095, 0.25], ["C", "8f", 0.1182, 0.3594, 0.8957], ["N", "8f", 0.0592, 0.2187, 0.9467], ["S", "8f", 0.2012, 0.4502, 0.3228]], "relaxed_in": "r²SCAN", "starting_structure": "a measured one from the Crystallography Open Database"}, "ground_state": {"method": "r²SCAN", "program": "dft", "energy_above_hull_meV_per_atom": 144, "magnetic_order": "none"}, "notes_on_the_results": {"notes": ["Relaxing moves the nearest atom, N, by 0.21 Å inwards. The distances that shorten by 0.4 Å or more, to under 3.6 Å, are 1 N–S from 2.80 to 1.56 Å and 1 N–S from 4.04 to 3.58 Å. One further S atom moves by 1.0 Å.", "The crystal's gap in r²SCAN is 4.24 eV, and the vacancy leaves 2.0 electrons in it, about 1.2 eV above the valence band, and 2.0 empty states in it, about 3.2 eV above the valence band.", "A learned potential (PET-OMat) gave DFT its first guess, and found no other low minimum by pushing the atoms around this vacancy. From the undistorted crystal, DFT reached the same energy.", "The crystal lies above a mixture that has elemental C, so C's chemical potential in it may be above the element's, which would raise the energy by as much."]}, "run_times": {"this_property": ["The learned potential PET-OMat, relaxations of a supercell with a vacancy (83 atoms, 1 defect position): 3.0 min on 16 vCPUs (AMD EPYC).", "r²SCAN relaxation in a fixed cell, 5 runs (4 k-points): from 30 s (83 atoms, spin-polarised, 4 steps) to 55 s (83 atoms, 12 steps) on 16 vCPUs (AMD EPYC), summing to 3.3 min.", "r²SCAN single point, 4 runs (83 atoms, spin-polarised): from 31 s (4 k-points) to 68 s (12 k-points) on 16 vCPUs (AMD EPYC), summing to 2.9 min.", "r²SCAN single point, 2 runs (14 atoms): 6 s (72 k-points) and 10 s (24 k-points) on 4 vCPUs (Intel Xeon).", "Together these used 2.5 vCPU-hours.", "Its runs, timed or not, include those on the perfect crystal, but not any shared ones behind its element's energy."]}}